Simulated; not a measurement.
{"formula": "CdBeSe2", "space_group": "Cm", "property": "effective masses", "method": {"name": "r²SCAN without spin–orbit coupling or phonons, as the bare bands' conductivity masses, averaged over each edge's carriers at 300 K", "program": "The DFT code and BoltzTraP2 26.3.1", "known_error": "In our tests against HSE06 with spin–orbit coupling, r²SCAN's mean masses were 8% off for the electrons of 12 semiconductors and 13% off for the holes of nine, which were mostly too light."}, "notes": ["A carrier's mass is the harmonic mean over directions.", "The distance to the next band is the least at one k-point, among the states within 0.1 eV of the edge.", "The remaining notes are on the crystal's structure and ground state.", "The gap in r²SCAN is typically 20 to 30% too narrow, by our tests."], "structure": {"cell": {"a": 13.064, "b": 3.915, "c": 7.059, "beta": 98.6}, "sites": [["Cd", "2a", 0, 0, 0], ["Cd", "2a", 0.2383, 0, 0.7205], ["Be", "2a", 0.4878, 0, 0.471], ["Be", "2a", 0.7481, 0, 0.2425], ["Se", "2a", 0.2039, 0, 0.0798], ["Se", "2a", 0.4415, 0, 0.7605], ["Se", "2a", 0.6611, 0, 0.4945], ["Se", "2a", 0.9221, 0, 0.3238]], "relaxed_in": "r²SCAN", "starting_structure": "a calculated one from the Alexandria database"}, "values": {"electron_mass_mₑ": 0.19, "electron_masses_by_direction_mₑ": {"along c": 0.17, "along b": 0.19, "normal to the bc plane": 0.22}, "electron_density_of_states_mass_mₑ": 0.18, "effective_density_of_conduction_states_at_300_K_per_cm3": 2e+18, "conduction_bottom_at": "Γ", "distance_to_the_next_conduction_band_eV": 0.8, "hole_mass_mₑ": 0.51, "hole_masses_by_direction_mₑ": {"along b": 0.21, "at 23° from the normal to the ab plane": 0.95, "at 4° from [10−1]": 7.2}, "hole_density_of_states_mass_mₑ": 1.0, "effective_density_of_valence_states_at_300_K_per_cm3": 2.6e+19, "valence_top_at": "Γ", "distance_to_the_next_valence_band_eV": 0.23}, "ground_state": {"method": "r²SCAN", "program": "dft", "energy_above_hull_meV_per_atom": 55, "magnetic_order": "none"}, "run_times": {"this_property": ["r²SCAN single point with band energies (8 atoms, 60 k-points, bands at 91 k-points): 19 s on 4 vCPUs (AMD EPYC).", "r²SCAN single point with band energies, 4 runs (8 atoms, 60 k-points): from 10 s (bands at 210 k-points) to 15 s (bands at 320 k-points) on 16 vCPUs (AMD EPYC), summing to 53 s.", "BoltzTraP2, band interpolation and Boltzmann transport (8 atoms, 5 bands, 523 irreducible k-points): 7 s on 4 vCPUs (Intel Xeon).", "Together these used 16 vCPU-minutes."]}}